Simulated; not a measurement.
{"formula": "NH4MoO3(IO3)", "space_group": "Pna2_1", "property": "relaxed structure and formation energy", "method": {"name": "r²SCAN+U (U = 2.7 eV on Mo)", "program": "dft", "known_error": "On oxides and halides with a U in our tests, it missed measured formation enthalpies by 0.03 eV per atom and volumes by 1% on average. Its competing phases and elements may have used any of our builds. Put on one zero, their energies agreed within 0.13 meV per atom in nine of ten, but about one magnetic run in fifty ended in another state."}, "notes": ["The values with spin–orbit coupling rest on a further run, with no atom moved. All the others leave it out.", "The hull is built from a list of measured and predicted phases of these elements, in the same method. Most of those were relaxed by a learned potential and then loosely by DFT, which in a few left the potential's cell as it was.", "The energies of the metals with a U, and of O₂, F₂ and Cl₂, each have a shift that is fitted to measured formation enthalpies.", "The formation energy leaves out zero-point energy, which matters with so much hydrogen, and in our tests those of compounds rich in N–H bonds lay 0.06 to 0.19 eV per atom below their measured enthalpies.", "A label such as H1 counts that element's sites, in the structure's order.", "In our tests on oxides, the gap in r²SCAN with a U missed measured ones by 0.5 eV on average, and was about as often too wide as too narrow."], "values": {"formation_energy_eV_per_atom": -0.976, "energy_above_hull_meV_per_atom": 155, "band_gap_eV": 3.06, "gap_is_direct": false, "least_direct_gap_eV": 3.07, "density_g_per_cm3": 3.8, "volume_Å3_per_atom": 11.34, "magnetic_order": "none", "formation_energy_with_spin_orbit_eV_per_atom": -0.971, "band_gap_with_spin_orbit_eV": 3.05, "least_direct_gap_with_spin_orbit_eV": 3.06, "dimensions_of_bonding": 3, "is_polar": true, "nearest_neighbours_Å": {"N–H": 1.02, "Mo–O": 1.71, "I–O": 1.81}, "neighbours": {"N": "4 H (1 at 1.02 and 3 at 1.03 Å)", "H1, H3 and H4": "1 N at 1.03 Å, facing 1 O at 1.88 to 1.92 Å (N–H···O 164 to 176°)", "H2": "1 N at 1.02 Å, facing 1 O at 2.17 Å (N–H···O 173°)", "Mo": "6 O at 1.71 to 2.31 Å [MoO₆ octahedron, uneven bonds, angles 79 to 104°]", "I": "3 O (1 at 1.81, 1 at 1.83 and 1 at 1.84 Å) [IO₃ trigonal pyramid]", "O1": "2 Mo at 1.87 and 2.00 Å (149° apart)", "O2": "1 I at 1.83 Å", "O3 and O5": "1 Mo at 1.71 to 1.73 Å", "O4 and O6": "1 I at 1.81 to 1.84 Å and 1 Mo at 2.18 to 2.31 Å (I–O–Mo 118 to 143°)"}, "shortest_distances_of_other_pairs_Å": {"Mo–Mo": 3.74}, "lowest_mixture_of_other_formulas": [{"formula": "(H3O)NO3·2H2O", "space_group": "P2_12_12_1", "share_of_atoms": 0.431, "formation_energy_eV_per_atom": -0.915, "structure_is_from": "the Materials Project"}, {"formula": "MoO3·2H2O", "space_group": "P2_1/c", "share_of_atoms": 0.231, "formation_energy_eV_per_atom": -1.419, "structure_is_from": "the Materials Project"}, {"formula": "MoO3", "space_group": "P2_1/c", "share_of_atoms": 0.215, "formation_energy_eV_per_atom": -1.901, "structure_is_from": "the Materials Project"}, {"formula": "I2", "share_of_atoms": 0.077}, {"formula": "N2", "share_of_atoms": 0.046}], "energy_above_that_mixture_meV_per_atom": 155}, "measured": ["The calculation began from the structure of COD 4002944 (Li et al., Chemistry of Materials, 2019, doi:10.1021/acs.chemmater.9b00521).", "Measured: volume 11.24 Å³/atom (296 K, diffraction)."], "structure": {"cell": {"a": 7.848, "b": 10.216, "c": 7.354}, "sites": [["N", "4a", 0.0226, 0.1193, 0], ["H", "4a", -0.055, 0.1906, 0.0546], ["H", "4a", 0.0266, 0.1315, 0.8619], ["H", "4a", 0.0245, 0.9726, 0.5293], ["H", "4a", 0.1445, 0.1286, 1.0515], ["Mo", "4a", 0.0057, 0.4681, 0.2267], ["I", "4a", 0.2257, 0.7374, 0.0676], ["O", "4a", 0.061, 0.5189, 0.9701], ["O", "4a", 0.0699, 0.151, 0.5711], ["O", "4a", 0.1392, 0.65, 0.6591], ["O", "4a", 0.1346, 0.6552, 0.2672], ["O", "4a", 0.1907, 0.3822, 0.26], ["O", "4a", 0.2166, 0.3873, 0.6829]], "relaxed_in": "r²SCAN+U (U = 2.7 eV on Mo)", "before_relaxation": {"source": "a measured one from the Crystallography Open Database", "space_group": "Pna2_1", "cell": {"a": 7.789, "b": 10.221, "c": 7.344}, "sites": [["N", "4a", 0.0129, 0.1191, 0], ["H", "4a", 0.0011, 0.1083, 0.1309], ["H", "4a", 0.0084, 0.1984, 0.9469], ["H", "4a", 0.071, 0.9338, 0.4449], ["H", "4a", 0.0985, 0.0741, 0.9618], ["Mo", "4a", 0.0052, 0.4686, 0.2299], ["I", "4a", 0.2259, 0.7375, 0.0721], ["O", "4a", 0.0635, 0.5197, 0.9779], ["O", "4a", 0.0691, 0.1517, 0.564], ["O", "4a", 0.1358, 0.6512, 0.6679], ["O", "4a", 0.1383, 0.6567, 0.275], ["O", "4a", 0.1929, 0.3842, 0.2648], ["O", "4a", 0.2139, 0.3876, 0.688]]}}, "notes_on_the_results": {"notes": ["DFT reaches this structure both by itself and after a learned potential has taken the relaxation's first steps. No distortion of lower symmetry was looked for, except any that an order of spins or orbitals brings, so the crystal may be unstable against one.", "Through its 6 O, Mo shares corners with 2 Mo (Mo–O–Mo 149°) and 2 I. Through its 3 O, I shares corners with 2 Mo. That count leaves out N.", "The formation energy is relative to N₂ molecules, H₂ molecules, Mo's fitted energy, solid I₂ and O₂'s fitted energy.", "The MoO₃ in the mixture lies 29 meV per atom below a measured form, which is in space group Pnma (COD 9014987).", "No moments survive from a start with parallel spins.", "Occupations of the d shells' natural orbitals, out of 1 for each spin, with U = 2.7 eV on Mo: Mo, 0.42, 0.41, 0.39, 0.37, 0.36 in both spins.", "The band gap is indirect, from a point near k = (0, 0.33, 0) to Γ. At their nearest, the two edges' k-points lie 0.20 Å⁻¹ apart. The least direct gap lies at a point near k = (0, 0.22, 0). Here k is in the reciprocal axes of the conventional cell."]}, "run_times": {"relaxation_and_ground_state": ["The learned potential PET-MAD, first guess at the structure, which DFT may not use (52 atoms): 44 s on 4 vCPUs (AMD EPYC).", "r²SCAN+U single point, 2 runs (52 atoms, 3×3×3 k-mesh, spin-polarised): 24 to 29 s each on 16 vCPUs (Intel Xeon).", "r²SCAN+U single point (52 atoms, 18 k-points): 60 s on 4 vCPUs (Intel Xeon).", "r²SCAN+U relaxation, 4 runs (52 atoms): from 20 s (18 k-points, 5 steps) to 72 s (18 k-points, 16 steps) on 16 vCPUs (Intel Xeon), summing to 3.2 min.", "r²SCAN+U single point with band energies, 2 runs (52 atoms, 72 k-points): 38 s (bands at 11 k-points) and 92 s (bands at 43 k-points) on 16 vCPUs (Intel Xeon).", "r²SCAN+U+SOC single point with band energies (52 atoms, 18 k-points, bands at 12 k-points): 35 s on 16 vCPUs (AMD EPYC).", "Together these used 1.9 vCPU-hours."]}}